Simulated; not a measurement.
{"formula": "La2O(CN2)2", "space_group": "C2/c", "property": "barrier to an ion's migration", "of": {"ion": "La", "charge": 3, "mechanism": "vacancy", "path": "the easiest that leads in all three directions"}, "method": {"name": "r²SCAN in a supercell, on paths from nudged elastic bands in the learned potential PET-MAD", "program": "The DFT code, with UPET 0.3.1 and ASE 3.30 for the paths", "known_error": ""}, "notes": ["The barrier is the least energy, above the lowest form of one isolated vacancy, at which the hops that were found join into one network in three directions. The energy to make the vacancy, its binding to other defects, and zero-point motion are left out.", "The supercell has 72 atoms and repeats every 8.7 Å, with the crystal's lattice held. The vacancy is made by removing La³⁺, against a uniform background charge, so no polaron goes with it. A real vacancy may take a lower charge than that.", "The potential's own figures and the size corrections come from structures that the learned potential PET-MAD relaxed and DFT didn't. The potential was trained on r²SCAN, and has no notion of charge.", "Each energy has its own size correction, for the strain between the defect and its periodic copies, which the potential finds in a cell of 288 atoms. By a sum over point charges, the charge's interaction with its copies makes the barrier too high by about 5.3 eV divided by the static permittivity, which wasn't calculated.", "The search follows a limited number of forms and hops, and can miss a lower path.", "Fixed settings of the search for hops, unless a run says otherwise: BFGS relaxes the defect's forms to 0.015 eV/Å or for 150 steps, whichever comes first. Each hop is first relaxed halfway along, in up to 5 of the roomiest ways past the atoms in between. Only hops that may bear on a barrier, and a few more, get a band, by one of those ways. Another way gets one only if its middle lies below that band's top, so a lower way can be missed. A band starts with 5 to 9 images between its ends, and has springs of 1 eV/Å² and the improved tangent. FIRE moves it to 0.3 eV/Å or for 25 steps, and then, with its top image climbing and looser limits for the others, to 0.04 eV/Å or for 80 steps. A band that passes a resting place is split there. A top image that hasn't settled is then moved on its own, by BFGS. A hop is given up if its ends relax to other places, if over 0.12 eV/Å is left on its top image, or if an atom jumps over 2.2 Å between images. In a larger cell BFGS relaxes each form and saddle to 0.01 eV/Å or for 110 steps, with a saddle kept from moving along its unstable mode, or along its band if none is found. It counts as lost there if its fastest atom's distance to one of its 4 nearest neighbours changes by over 0.3 Å. Any band still running 120 minutes into the search is stopped, and so is any relaxation at 180 minutes.", "Fixed settings of the denser bands in PET-MAD: up to 12 hops that still have no saddle, and may decide the easiest path or the barrier that was asked for, get such bands from two starts, and keep the lower. Those have 7 to 35 images between their ends, whatever number the run has set, and springs of 5 eV/Å². FIRE moves them whole for up to 250 steps, and only then do their top images climb, by BFGS. They are given up 220 minutes into the search, and in this potential the search's other two limits on time are 180 minutes longer than usual.", "Fixed settings of DFT's correction of a hop: it takes up to 10 quasi-Newton steps, which start from the potential's force constants and move no atom over 0.2 Å. They end once the next is predicted to change the energy by under 0.02 eV, or 0.06 after the last that is allowed, and that change is added. A saddle whose first forces reach 0.15 eV/Å (rms) is also tested by a step off it, if any step is left.", "The remaining notes are on the crystal's structure and ground state.", "The gap in r²SCAN is typically 20 to 30% too narrow, by our tests."], "structure": {"cell": {"a": 13.54, "b": 6.262, "c": 6.108, "beta": 104.76}, "sites": [["La", "8f", 0.1006, 0.2146, 0.0754], ["C", "8f", 0.1526, 0.2736, 0.6116], ["O", "4e", 0, 0.9741, 0.25], ["N", "8f", 0.0922, 0.3823, 0.4705], ["N", "8f", 0.2084, 0.1582, 0.7523]], "relaxed_in": "r²SCAN", "starting_structure": "a measured one from the Crystallography Open Database"}, "values": {"barrier_in_all_three_directions_eV": 2.58, "hops_calculated_in_DFT": [{"between": "two La sites", "length_Å": 4.39, "saddle_above_the_lowest_form_eV": 2.51}, {"between": "two La sites", "length_Å": 4.07, "direction": "in the bc plane", "saddle_above_the_lowest_form_eV": 2.58}, {"between": "two La sites", "length_Å": 3.77, "saddle_above_the_lowest_form_eV": 2.59}], "neighbours_of_the_moving_ion": {"at_the_limiting_saddle": "1 O at 2.09 Å and 4 N at 2.39 to 2.76 Å", "nearest_other_atom_there": "C at 2.55 Å", "nearest_O_there_had_they_not_moved": "2.07 Å", "nearest_O_when_it_is_on_its_lattice_site": "2 at 2.41 to 2.45 Å"}, "size_correction_in_the_barrier_eV": -0.42, "by_the_learned_potential_alone": {"barrier_in_all_three_directions_eV": 2.43, "energies_along_the_limiting_hop_without_size_correction_eV": [0.0, 0.47, 1.97, 2.85, 2.75, 2.48, 1.78, 0.59, 0.0], "limiting_hop_bows_by_Å": 0.7}}, "ground_state": {"method": "r²SCAN", "program": "dft", "energy_above_hull_meV_per_atom": 0, "magnetic_order": "none"}, "notes_on_the_results": {"notes": ["The path also needs 1 other kind of hop, with a lower saddle, which this calculation left to the potential.", "On the potential's vacancy and saddle, r²SCAN found forces of 0.14 eV/Å (rms). Relaxing them in r²SCAN moved atoms by up to 0.11 Å. That took 1 step for the vacancy and 1 step for the saddle.", "Of 10 candidate hops, the potential has a finished band for 7. The search dropped 2 of the 10 beforehand, for lying over about 5 eV halfway or for sliding to another resting place. With no correction for the cell's size, it has the limiting hop's top at 2.85 eV. The lowest hops that this calculation left to the potential are one of 4.21 Å in the ac plane, with its top at 1.64 eV; one of 3.86 Å in the ac plane, at 1.94 eV; one of 4.45 Å, at 2.96 eV. Those with no finished band include one of 4.70 Å in the bc plane, whose roughly relaxed middle lies at 3.86 eV.", "No barrier is given for the easiest path, since DFT didn't settle the saddle in 10 steps from the learned potential's structure.", "In the supercell the potential has 1.94 eV for the saddle that limits its own easiest path, and on the same structures, with no atom moved, a second potential, PET-OMat, has 1.95 eV."]}, "run_times": {"this_property": ["The learned potential PET-MAD, relaxations and nudged elastic bands for a vacancy's hops, then single points of the smaller cell in PET-OMat (71 atoms, at least 7 paths, minima and saddles relaxed again with 287 atoms): 7.1 min on 16 vCPUs (Intel Xeon).", "The learned potential PET-MAD, finite-difference Hessian to precondition DFT's steps, 4 runs (71 atoms): 62 to 67 s each on 4 vCPUs (AMD EPYC), summing to 4.4 min.", "r²SCAN single point, 11 runs (71 atoms, 1 k-point, charged cell): 13 to 20 s each on 4 vCPUs (AMD EPYC), summing to 3.0 min.", "Together these used 2.4 vCPU-hours."]}}